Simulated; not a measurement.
{"formula": "RhSbSe", "space_group": "P2_13", "property": "quasiparticle band gap", "method": {"name": "G₀W₀ from r²SCAN with the DFT code's correction for the incomplete basis, without phonons or spin–orbit coupling, but for the values that name the coupling", "program": "The DFT code, with the basis correction from", "known_error": "In our tests on 13 compounds of Ru, Pd, Os, Ir or Pt, G₀W₀ from r²SCAN with the basis correction and the self-energy's diagonal alone missed 8 measured band gaps by 0.1 eV on average (by 13% in the median) and by 0.3 at worst, and was too wide in 5 and too narrow in 3. It lay from 0.12 eV below to 0.54 eV above the 5 measured optical gaps, which excitons can lower, and differed from them by 10% in the median. Spin–orbit coupling was included in those tests. No compound of Rh was in those tests."}, "notes": ["For the gap with spin–orbit coupling, each band edge is moved as the coupling moves it in r²SCAN.", "Coordinates of k are in the reciprocal axes of the conventional cell."], "values": {"band_gap_eV": 1.09, "gap_type": "indirect", "valence_top_at": "near k = (0.36, 0.33, 0)", "conduction_bottom_at": "near k = (0.14, 0, 0)", "least_direct_gap_eV": 1.41, "least_direct_gap_at": "near k = (0.25, 0, 0)", "numerical_error_eV": 0.25, "quasiparticle_weight_at_valence_top": 0.77, "quasiparticle_weight_at_conduction_bottom": 0.75, "gap_between_the_same_states_in_r²SCAN_eV": 0.88, "gap_between_the_same_states_with_bare_exchange_eV": 5.0, "band_gap_with_spin_orbit_eV": 1.05, "least_direct_gap_with_spin_orbit_eV": 1.39}, "structure": {"cell": {"a": 6.224}, "sites": [["Rh", "4a", 0.2539, 0.2539, 0.2539], ["Sb", "4a", 0.6271, 0.6271, 0.6271], ["Se", "4a", 0.8713, 0.8713, 0.8713]], "relaxed_in": "r²SCAN", "starting_structure": "a calculated one from the Materials Project"}, "ground_state": {"method": "r²SCAN", "program": "dft", "energy_above_hull_meV_per_atom": 0, "band_gap_eV": 0.88, "band_gap_with_spin_orbit_eV": 0.83, "magnetic_order": "none"}, "notes_on_the_results": {"notes": ["On 64 k-points, with the screening and the empty bands cut off at 100 eV, G₀W₀'s gap is an unconverged 1.43 eV between the final edge states. Extrapolating the mesh, from 32 and 64 points, changes that by 0.00 eV. The DFT code's own correction for the incomplete basis, taken from two further runs on that finer mesh, one without it and one with it and with the program's own choice of bands and screening cutoff, changes it by −0.33 eV. An edge lies between the mesh's points, where the correction is interpolated. The numerical error is about ±0.25 eV, mostly from the basis. The basis's share of that error isn't measured for this crystal, but is taken as 40% of the correction, and at least 0.25 eV.", "The compact d levels of Rh converge very slowly with the basis in GW, so where they form a band edge, the gap rests on the DFT code's correction for that basis, and may be off by a few tenths of an eV. Its accuracy isn't established for Rh, where the error may be larger.", "As is usual, this G₀W₀ takes only the self-energy's diagonal, and linearises the quasiparticle equation. The weights Z are from the runs without the basis correction.", "The DFT code gives the quasiparticle levels and their correction for the basis, and our own scripts extrapolate them in k-points and interpolate them onto a denser mesh of k-points."]}, "run_times": {"this_property": ["G₀W₀@r²SCAN quasiparticle energies with their ground state, 2 runs (12 atoms, 644 bands, 100 eV screening cutoff): 20 s (32 k-points) and 45 s (4×4×4 k-mesh) on 16 vCPUs (AMD EPYC).", "r²SCAN single point with band energies, 2 runs (12 atoms, 5×5×5 k-mesh): 13 s (bands at 6 k-points) and 13 s (bands at 5 k-points) on 4 vCPUs (AMD EPYC).", "G₀W₀@r²SCAN quasiparticle energies without the basis correction, with their ground state (12 atoms, 4×4×4 k-mesh, 644 bands, 100 eV screening cutoff): 3.5 min on 4 vCPUs (Intel Xeon).", "G₀W₀@r²SCAN quasiparticle energies with the basis correction, with their ground state (12 atoms, 4×4×4 k-mesh, 434 bands, 100 eV screening cutoff): 3.3 min on 4 vCPUs (Intel Xeon).", "r²SCAN+SOC single point with band energies (12 atoms, 54 k-points, with a search for the band edges over many further k-points): 23 s on 16 vCPUs (AMD EPYC).", "Together these used 52 vCPU-minutes."]}}